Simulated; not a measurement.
{"formula": "ScZr2Ga2", "space_group": "P4/mbm", "property": "plasma frequency and Fermi velocity", "method": {"name": "r²SCAN", "program": "The DFT code and BoltzTraP2 26.3.1", "known_error": "In our tests on 28 metals, its plasma frequencies missed the measured ones by 13% in the median and were mostly too high, most of all in the magnets Fe and FeSn, at 1.7 and 2.6 times the measured."}, "notes": ["BoltzTraP2 interpolated the bands from 672 irreducible k-points. The sums over the Fermi surface are at 300 K, without spin–orbit coupling. The plasma frequency is Drude's, unscreened. All electrons are taken to have one mean free path λ, which isn't calculated. Correlations that make electrons heavier are left out.", "These are the figures of the magnetic order that is given, and can change much with that order."], "caution": "The crystal's structure or ground state is in some doubt; see the notes after the results.", "structure": {"cell": {"a": 7.249, "c": 3.811}, "sites": [["Sc", "2a", 0, 0, 0], ["Zr", "4h", 0.175, 0.675, 0.5], ["Ga", "4g", 0.3764, 0.8764, 0]], "relaxed_in": "r²SCAN", "starting_structure": "a calculated one from the Alexandria database"}, "values": {"plasma_frequency_eV": 2.53, "rms_fermi_velocity_1e5_m_per_s": 2.4, "resistivity_times_mean_free_path_1e-16_ohm_m2": 21.7, "lowest_plasma_frequency_eV": 2.46, "highest_plasma_frequency_eV": 2.66, "resistivity_times_mean_free_path_along_best_axis_1e-16_ohm_m2": 20.0, "resistivity_times_mean_free_path_along_worst_axis_1e-16_ohm_m2": 22.6, "spin_polarisation_of_current_percent": 52}, "ground_state": {"method": "r²SCAN", "program": "dft", "energy_above_hull_meV_per_atom": 9, "magnetic_order": "ferromagnetic"}, "notes_on_the_results": {"notes": ["The plasma frequency is 2.46 eV in the ab plane and 2.66 along c, with a root mean square of 2.53.", "The resistivity times λ is 22.6 × 10⁻¹⁶ Ω m² in the ab plane and 20.0 along c, with a harmonic mean of 21.7.", "The mean plasma frequency is 2.21 eV for the majority spin and 1.23 eV for the minority spin, which add in squares. In these sums the two spins have 0.64 and 0.20 states per eV and atom, with root-mean-square velocities of 2.41 and 2.39 × 10⁵ m/s. With one relaxation time, the current's spin polarisation is 52%, in favour of the majority spin.", "The remaining notes are on the crystal's structure and ground state.", "DFT often gives a metal weak moments that the real one lacks, so this one's may not be real."]}, "run_times": {"this_property": ["r²SCAN single point with band energies, 7 runs (10 atoms, 500 k-points, spin-polarised): from 16 s (bands at 48 k-points) to 47 s (bands at 672 k-points) on 16 vCPUs (AMD EPYC), summing to 3.6 min.", "BoltzTraP2, band interpolation and Boltzmann transport, 4 runs (10 atoms, 20 bands): from 4 s (120 irreducible k-points) to 10 s (672 irreducible k-points) on 4 vCPUs (AMD EPYC), summing to 23 s.", "Together these used 59 vCPU-minutes."]}}